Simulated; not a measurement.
{"material": "amorphous Si₂₃Sb₂₁Ag₅Te₅₁", "family": "infrared chalcogenide glasses", "design": {"base": "Te", "second": "Si", "second_percent": 23, "third": "Sb", "third_percent": 21, "fourth": "Ag", "fourth_percent": 5}, "nominal_atomic_percent": {"Ag": 5.0, "Sb": 21.0, "Si": 23.0, "Te": 51.0}, "method": "The learned potential PET-MAD-S 1.6 cooled 6 melts of about 100 atoms (starting temperature 1400 to 1500 K) at 15 to 17 K/ps, under 1 GPa and with its pressure corrected to DFT's, to 45% of their starting temperature, and then to 300 K in a few ps. r²SCAN+rVV10 then relaxed each glass's atoms and volume at 0 K. The melts were cooled under a load, which was chosen to bring six trial glasses near their measured densities. So fast a quench leaves more disorder than a real glass has, and the composition may really crystallise or unmix. VASP then calculated the cells in r²SCAN+rVV10 at one k-point, without spin. A learned potential proposes how the ions follow a strain or a field, and directions in which it slides are pinned. That can leave one cell's modulus a fifth too high. The moduli are Voigt's averages, an upper bound. Neighbours are counted within 0.4 Å of the sum of their covalent radii but not across four-membered rings, and their means are over the atoms. The mean bond length averages each kind of bond's median. The formation energy is from the elements' crystals and molecules, with no correction. The electrons' responses are plain r²SCAN's. The spectrum is of independent electrons on a finer mesh, with the empty bands raised by HSE06's shift. Tauc's line is fitted where α is 100,000 to 400,000 per cm. The index is at 1550 nm, from that spectrum alone. The index leaves out the defects' absorption, below the Tauc gap or under 0.25 eV in r²SCAN. A nearly gapless cell's index can be a fifth from the others'.", "check_against_measurements": {"summary": "Against measurements on chalcogenide films and glasses, this method's mean error, and its root-mean-square error in a change, were: density 3% low and 4% (32 cases, and 1 with no value); Young's modulus 14% low and 20% (32 cases); index 7% high and 11% (18 cases); dielectric constant κ 4% high and 24% (8 cases, and 2 with no value); Tauc gap 22% low and 29% (27 cases). Over amorphous materials of all sorts, they were 1% high and 2% for 50 bond lengths, and 1% high and 13% for 53 coordination numbers. Between like materials the Tauc gap did no better than predicting no change. There were too few cases to judge dielectric constant κ. No formation energy or thermal conductivity was compared.", "properties": {"density": {"bar": "met", "least_change_taken_as_resolved": "10%"}, "Young's modulus": {"bar": "missed, with an error in a change of 20%, against a bar of 13% and 44% for predicting no change", "least_change_taken_as_resolved": "22%"}, "refractive index": {"bar": "missed, with an error in a change of 11%, against a bar of 3.5% and 22% for predicting no change", "least_change_taken_as_resolved": "13%"}, "mean bond length": {"bar": "missed, with an error in a change of 2.7% among films, against a bar of 2% and 22% for predicting no change", "least_change_taken_as_resolved": "4%"}, "mean coordination number": {"bar": "missed, with an error in a change of 13% (15% among films), against a bar of 10% and 69% for predicting no change", "least_change_taken_as_resolved": "17%"}}, "failed": {"Tauc gap, between like materials": "an error in a change of 29%, against a bar of 9% and 24% for predicting no change"}}, "remarks": ["Tauc's line is fitted to the cells' mean r²SCAN spectrum of independent electrons, raised by that much, where α is 100,000 to 400,000 cm⁻¹."], "density_g_per_cm3": {"mean": 5.191, "standard_error": 0.023, "cells": 6}, "youngs_modulus_gpa": {"mean": 22.724, "standard_error": 0.782, "cells": 6}, "refractive_index": {"mean": 4.343, "standard_error": 0.064, "cells": 4}, "tauc_gap_ev": {"mean": 0.732, "standard_error": 0.024, "cells": 4}, "mean_coordination": {"mean": 2.997, "standard_error": 0.03, "cells": 6}, "mean_bond_length_angstrom": {"mean": 2.696, "standard_error": 0.004, "cells": 6}, "formation_energy_ev_per_atom": {"mean": 0.065, "standard_error": 0.005, "cells": 6}, "neighbours": {"Ag": {"Ag": {"number": 0.267, "median_distance_angstrom": 2.993}, "Sb": {"number": 0.4, "median_distance_angstrom": 3.042}, "Si": {"number": 0.1, "median_distance_angstrom": 2.576}, "Te": {"number": 3.333, "median_distance_angstrom": 2.82}}, "Sb": {"Ag": {"number": 0.095, "median_distance_angstrom": 3.042}, "Sb": {"number": 0.603, "median_distance_angstrom": 2.93}, "Si": {"number": 0.651, "median_distance_angstrom": 2.643}, "Te": {"number": 1.889, "median_distance_angstrom": 2.873}}, "Si": {"Ag": {"number": 0.022, "median_distance_angstrom": 2.576}, "Sb": {"number": 0.594, "median_distance_angstrom": 2.643}, "Si": {"number": 1.246, "median_distance_angstrom": 2.364}, "Te": {"number": 2.145, "median_distance_angstrom": 2.545}}, "Te": {"Ag": {"number": 0.327, "median_distance_angstrom": 2.82}, "Sb": {"number": 0.778, "median_distance_angstrom": 2.873}, "Si": {"number": 0.967, "median_distance_angstrom": 2.545}, "Te": {"number": 0.261, "median_distance_angstrom": 2.928}}}, "spectrum": {"note": "Near and below the gap it includes the defect states that so fast a quench leaves.", "photon_energy_ev": [0.2, 0.7, 1.2, 1.7, 2.2, 2.7, 3.2, 3.7], "epsilon_2": [0.0, 4.168, 5.87, 10.724, 14.116, 15.482, 14.971, 13.555]}, "notes_on_the_results": {"remarks": ["Cell 1 gave no response to a field. Its gap in r²SCAN is under 0.25 eV, which is too narrow for a finite field.", "Cell 3 gave no response to a field. The electrons didn't reach self-consistency.", "Cell 4 gave no response to a field. Its gap in r²SCAN is under 0.25 eV, which is too narrow for a finite field.", "HSE06's highest filled and lowest empty levels at Γ, which may be a defect's, lie 0.29, 0.73, 0.68, 0.47 eV apart in the cells. It puts the six levels on each side of the gap 0.29 eV further apart, on average, than r²SCAN does.", "The cells' own indices are 4.310, 4.274, 4.531, 4.259, and those cells' mean density is 5.222 g/cm³.", "These cells' mean spectrum absorbs at the index's wavelength (α is about 40,000 cm⁻¹), so that figure is the real part."]}, "run_times": ["melt and quench on the learned potential PET-MAD-S 1.6, 6 runs (100 atoms): 2,780 to 3,892 s each on 4 vCPUs (AMD EPYC, Intel Xeon).", "r²SCAN+rVV10 relaxation in VASP, 6 runs (100 atoms): 429 to 1,448 s each on 16 vCPUs (AMD EPYC, Intel Xeon).", "r²SCAN response to a field in VASP, with no result, 3 runs: 73 to 5,044 s each on 16 vCPUs (AMD EPYC, Intel Xeon).", "r²SCAN+rVV10 elastic constants in VASP, 6 runs (100 atoms): 790 to 1,219 s each on 16 vCPUs (AMD EPYC, Intel Xeon).", "HSE06 levels in VASP, 4 runs (100 atoms): 159 to 237 s each on 16 vCPUs (AMD EPYC, Intel Xeon).", "r²SCAN optical spectrum in VASP, 4 runs (100 atoms): 447 to 820 s each on 16 vCPUs (AMD EPYC, Intel Xeon).", "r²SCAN response to a field in VASP (100 atoms): 4,628 s on 16 vCPUs (AMD EPYC).", "r²SCAN+rVV10 force constants in VASP (100 atoms): 667 s on 16 vCPUs (AMD EPYC)."]}